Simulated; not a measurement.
{"formula": "BaIr4Ga6", "space_group": "P-6m2", "property": "optical response and colour of a metal", "method": {"name": "r²SCAN", "program": "dft", "known_error": "In our tests on 21 metals, its reflectance near 633 nm missed the measured one by 4 percentage points in the median, but by 19 to 28 in copper, TiN and AuAl₂, and in an earlier test by 38 in VN."}, "notes": ["The spectrum is that of independent particles, without local fields or spin–orbit coupling. The free electrons' damping isn't calculated, but taken as 0.1 eV. The transitions between bands are smeared by 0.1 eV, and their lifetimes, which would smooth peaks and dips, are left out.", "A reflectance is a flat surface's at normal incidence, and the colour is that of its mirror reflection in daylight. They and ε are means over polarisations. The film is free-standing and has that mean ε, and the sunlight is AM1.5G. The sphere is far smaller than the wavelength, and a value for a range is a mean over photon energy.", "The lowest plasmon is taken as the first energy at which ε₁ rises through zero with an ε₂ under 2, or under 5 if that zero is sharp. The strongest peak of energy loss can lie far higher. Over 8 eV ε₁ often grazes zero, so the plasmon can be many eV wide, and another zero could have counted. Its energy hasn't been tested against measurement."], "values": {"unscreened_plasma_energy_of_free_electrons_eV": 4.12, "least_unscreened_plasma_energy_over_polarisations_eV": 3.12, "polarisation_of_plasmon_and_onset": "along c", "lowest_plasmon_eV": 14.49, "interband_onset_eV": null, "reflectance_percent": {"450 nm": 55, "550 nm": 61, "633 nm": 64, "650 nm": 64}, "permittivity_at_633_nm": {"ε1": -8.3, "ε2": 22}, "interband_ε2": {"0.5 eV": 107, "0.75 eV": 60, "1 eV": 51, "1.25 eV": 40, "1.5 eV": 28, "2 eV": 21, "3 eV": 11, "5 eV": 8.1}, "plasmonic_quality_−ε1/ε2_at_633_nm": 0.38, "colour_CIELAB": {"L*": 82, "a*": 0, "b*": 5, "C*": 5}, "sunlight_absorbed_by_an_opaque_piece_percent": 35, "daylight_through_a_10_nm_film_percent": 23, "width_of_hyperbolic_range_eV": 0.0, "absorption_of_a_small_sphere_in_water_um2_per_um3": {"400 to 700 nm": 17, "700 to 1350 nm": 4.0}, "mean_interband_ε2_from_800_to_2500_nm": 53}, "structure": {"cell": {"a": 7.415, "c": 3.987}, "sites": [["Ba", "1a", 0, 0, 0], ["Ir", "1c", "1/3", "2/3", 0], ["Ir", "3k", 0.7922, 0.2078, 0.5], ["Ga", "3j", 0.5319, 0.4681, 0], ["Ga", "3k", 0.1979, 0.8021, 0.5]], "relaxed_in": "r²SCAN", "starting_structure": "a calculated one from the Alexandria database"}, "ground_state": {"method": "r²SCAN", "program": "dft", "energy_above_hull_meV_per_atom": 110, "magnetic_order": "none"}, "notes_on_the_results": {"notes": ["The free electrons' plasma energy is 4.12 eV (3.1 across c and 5.6 along c). The plasmon is given for light polarised along c, where the crystal conducts best. That polarisation's ε₁ first rises through zero at 4.06 eV, but with an ε₂ of 6.5 that is too damped to count as a plasmon. The lowest zero that is sharp, or has little loss, is the plasmon at 14.49 eV.", "Up to 8 eV, the mean ε₂ of the transitions between bands has a local peak of 8.8 at 5.1 eV. For light polarised along c, the ε₂ of the transitions between bands is already over 1 at 0.3 eV, the lowest energy that is looked at, so no onset is given. A clear window, in which it stays under 1 just above the plasmon, is looked for only where the plasmon lies under 5 eV.", "At 633 nm, depending on the polarisation, it reflects 63% across c and 66% along c, a contrast of 3 points.", "Between 0.5 and 5 eV, a small sphere of it in water absorbs with its most prominent peak at 3.84 eV, where its cross-section for each volume is 52 μm² per μm³ and ε is −1.1 + 6.3i for the polarisation that absorbs most. The sphere's plasmon needs ε₁ near −3.5 and a small ε₂.", "From 5.58 eV to 6.06 eV, ε₁ is negative for one polarisation and positive for another, and that is the widest of several such stretches. But to count as hyperbolic it has to be larger in size than ε₂ in both, and no such range is 0.05 eV wide. Within that stretch it comes nearest at 5.92 eV, where ε is −0.42 + 7.0i across c and 1.4 + 6.7i along c."]}, "run_times": {"this_property": ["r²SCAN single point with independent-particle optics (11 atoms, 396 k-points, 165 bands, k·p interpolation between the k-points): 2.2 min on 4 vCPUs (Intel Xeon)."]}}